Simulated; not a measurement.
{"formula": "IrSe2", "space_group": "Pnma", "property": "the gap in a hybrid whose exact exchange follows the crystal's screening at every distance", "method": {"name": "a range-separated dielectric-dependent hybrid, starting from the crystal as relaxed in r²SCAN", "program": "dft", "run_in": "DD-RSH-CAM", "by_quantity": ["band gap: DD-RSH-CAM; without spin–orbit coupling, which may invert its bands"], "in_general": "DD-RSH-CAM (Chen et al., 2018, Phys. Rev. Materials 2, 073803) has full exact exchange at short range, and at long range a share 1/ε∞, by r²SCAN. Elements beyond Ni bring spin–orbit coupling, except beside some lanthanides. Zero-point motion is omitted. On 37 semiconductors without O or Cu, at measured cells, its mean error was 0.16 eV, and plain HSE06's 0.22. Many oxides' gaps are 0.5 to 1 eV too wide. The DFT code gives the permittivity, the screening and the levels. Our own scripts fit the range, and find the band edges, taking levels between the k-mesh's points from a like hybrid of shorter range.", "caveats": ["Where a band edge is made of d levels whose shell isn't full, DD-RSH-CAM's gap can be far too wide: by 1 to 3 eV in the monoxides from MnO to NiO (Liu et al., 2020, J. Phys.: Condens. Matter 32, 015502). In our tests it is 0.7 eV too wide in TiO₂, whose shell is empty, and in LiCoO₂, whose cobalt has no moment, it is 6.5 eV where HSE06 gives 4.2."]}, "notes": ["The DFT code calculated the crystal as relaxed in r²SCAN, with no atom moved, and made its orbitals self-consistent in the dielectric-dependent hybrid DD-RSH-CAM. Here its share of exact exchange falls from 100% at short range to 5.6% at long range, and the rest is PBE's. The share is half way down when two electrons are 0.36 Å apart.", "Where a band edge is made of d levels whose shell isn't full, DD-RSH-CAM's gap can be far too wide: by 1 to 3 eV in the monoxides from MnO to NiO (Liu et al., 2020, J. Phys.: Condens. Matter 32, 015502). In our tests it is 0.7 eV too wide in TiO₂, whose shell is empty, and in LiCoO₂, whose cobalt has no moment, it is 6.5 eV where HSE06 gives 4.2."], "caution": "Some of these results are doubtful; see the notes after them.", "values": {"band_gap_by_DD-RSH-CAM_in_eV": null, "excess_of_the_least_direct_gap_over_the_band_gap_by_DD-RSH-CAM_in_eV": null, "electronic_permittivity_by_r²SCAN": 17.74, "inverse_range_of_the_screening_in_Å⁻¹": 1.34}, "structure": {"cell": {"a": 21.147, "b": 3.762, "c": 5.98}, "sites": [["Ir", "4c", 0.0764, 0.25, 0.0692], ["Ir", "4c", 0.3048, 0.25, 0.057], ["Se", "4c", 0.1223, 0.25, 0.4501], ["Se", "4c", 0.2617, 0.25, 0.6814], ["Se", "4c", 0.3614, 0.25, 0.4264], ["Se", "4c", 0.491, 0.25, 0.7236]], "relaxed_in": "r²SCAN", "starting_structure": "a measured one from the Crystallography Open Database"}, "notes_on_the_results": {"notes": ["The share at long range is the inverse of the electronic permittivity, which by perturbation theory in r²SCAN is 17.7, the mean of the principal values 16.2, 16.9 and 20.1.", "The inverse range, μ = 1.34 Å⁻¹, is fitted to the screening, as calculated at 1982 wavevectors in the random-phase approximation on r²SCAN's bands.", "Band gap in DD-RSH-CAM, without spin–orbit coupling: 0.52 eV, indirect, from a point near k = (0, 0.14, 0) to the zone-boundary point k = (0, 0.5, 0.5). The least direct gap is 0.84 eV, at a point near k = (0, 0, 0.13). Here k is in the reciprocal axes of the conventional cell.", "The gap with the coupling isn't given. The coupling leaves r²SCAN with a gap of only 0.23 eV, so this calculation can't rule out that it inverts the bands, which this hybrid would misjudge."]}, "run_times": {"this_calculation": ["r²SCAN DFPT permittivity and Born charges with their ground state (24 atoms, 80 k-points, further k-points of its own for the field's response): 2.9 min on 16 vCPUs (AMD EPYC).", "RPA@r²SCAN dielectric matrix at one q-point with its ground state (24 atoms, 4 k-points, 1,985 empty bands, 150 eV screening cutoff): 2.1 min on 16 vCPUs (AMD EPYC).", "DD-RSH-CAM single point, 2 runs (24 atoms, 42 k-points): 4.0 to 5.1 min each on 32 vCPUs.", "DD-RSH-CAM's screened stand-in single point with band energies, 3 runs (24 atoms, 42 k-points): from 7.7 min (bands at 8 k-points) to 11 min (bands at 7 k-points) on 32 vCPUs, summing to 30 min.", "r²SCAN+SOC single point with band energies (24 atoms, 30 k-points, with a search for the band edges over many further k-points): 44 s on 16 vCPUs (AMD EPYC).", "Together these used 23 vCPU-hours."]}}